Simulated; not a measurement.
{"formula": "MgAu5Ge", "space_group": "P4/mmm", "property": "Bader charges", "method": {"name": "r²SCAN, with Bader's analysis of the density", "program": "our DFT code", "known_error": "In our tests on over 100 crystals, our DFT code's and VASP's mean charges of an element differed by 0.01 e in the median, and by about 0.3 e at most, in perchlorates, where our DFT code's match a calculation with all the electrons."}, "notes": ["A Bader charge is not an oxidation state: in a salt it's usually smaller, and in an alloy it also counts how the atoms share the space.", "Our own script averages the atoms' charges, and gives any maximum of the density on a bond between two like atoms of a non-metal or metalloid to those atoms.", "Electrons between the atoms, as in an electride, count as an atom's unless the density has a maximum there.", "The values leave out spin–orbit coupling."], "values": {"mean_charges_e": {"Mg": 1.66, "Au": -0.45, "Ge": 0.57}, "mean_basin_volumes_Å3": {"Mg": 5.6, "Au": 21.6, "Ge": 13.8}}, "structure": {"cell": {"a": 4.216, "c": 7.163}, "sites": [["Mg", "1a", 0, 0, 0], ["Au", "1c", 0.5, 0.5, 0], ["Au", "4i", 0, 0.5, 0.2753], ["Ge", "1d", 0.5, 0.5, 0.5]], "relaxed_in": "r²SCAN", "starting_structure": "a calculated one, made by putting other elements into a structure from the Materials Project or the Crystallography Open Database and relaxing it with the learned potential PET-OMat"}, "ground_state": {"method": "r²SCAN", "program": "our DFT code", "energy_above_hull_meV_per_atom": 62, "magnetic_order": "none"}, "run_times": {"this_property": ["Our DFT code, r²SCAN single point with Bader charges (7 atoms, 720 k-points): 20 s on 4 vCPUs (AMD EPYC)."]}}